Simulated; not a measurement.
{"formula": "Sr2ZnWO6", "space_group": "P2_1/c", "property": "point defect", "of": {"defect": "O vacancy", "site": ["O", "4e", 0.3125, 0.2373, 0.0279]}, "method": {"name": "r²SCAN supercell at one k-point, searched from several starting structures in PBEsol, corrected for its size, and set against HSE06's band edges", "program": "VASP 6.6.1, with our DFT code for the band edges and the permittivity, our DFT code for the search for higher spins, and pydefect 0.10.1 for the correction", "known_error": "Seven anion vacancies' levels were 0.6 eV from measured ones on average; formation energies were 0.5 eV off for Schottky and Frenkel pairs, nearly all in halides, and a like calculation of neutral oxygen vacancies was 0.8 eV off."}, "notes": ["The remaining notes are on the crystal's structure and ground state.", "In a wide-gap oxide of Ti, V, Nb, Ta, Mo or W, the gap in r²SCAN is typically 0 to 15% below the measured edge of absorption, by our tests.", "With spin–orbit coupling a gap in r²SCAN is usually too narrow, so it needn't be nearer the real one than the gap without."], "caution": "Some of these results are doubtful; see the notes after them.", "values": {"host_band_gap_eV": 4.58, "stable_charges": null, "transition_levels": [{"charges": "+2/0", "above_valence_band_eV": 3.55, "below_conduction_band_eV": 1.03}, {"charges": "0/-1", "above_valence_band_eV": 3.96, "below_conduction_band_eV": 0.62}], "formation_energy_with_fermi_level_at_valence_band_top_eV": {"+2": -4.81, "+1": -1.25, "0": 2.3, "-1": 6.26}, "formation_energy_with_fermi_level_in_mid_gap_eV": -0.23, "growth_for_these_energies": {"favours_the_defect": "most", "chemical_potentials_from_elements_at_0_K_eV": {"O": -3.32}, "in_equilibrium_with": ["elemental Zn", "solid Sr₂WO₅ from our own calculations"]}, "opposite_growth": {"chemical_potentials_from_elements_at_0_K_eV": {"O": -1.1}, "in_equilibrium_with": ["O₂ gas at 1000 K and 1 bar"], "adds_to_formation_energy_eV": 2.22}, "unpaired_electrons": {"+2": 0, "0": 0, "-1": 1}, "capture_of_a_carrier": {"charge_before": 0, "captures": "hole", "zero_phonon_line_eV": 3.55, "relaxation_energy_eV": 1.52, "mean_phonon_energy_meV": 40, "huang_rhys_factor": 38.2, "classical_barrier_to_nonradiative_capture_eV": 0.67, "emission_peak_if_radiative_eV": 2.03, "emission_width_at_300_K_eV": 0.72}}, "structure": {"cell": {"a": 5.627, "b": 5.607, "c": 9.713, "beta": 125.35}, "sites": [["Sr", "4e", 0.2524, 0.017, 0.7495], ["Zn", "2a", 0, 0, 0], ["W", "2d", 0.5, 0, 0.5], ["O", "4e", 0.2077, 0.0063, 0.2609], ["O", "4e", 0.2666, 0.7173, 0.0273], ["O", "4e", 0.3125, 0.2373, 0.0279]], "relaxed_in": "r²SCAN", "starting_structure": "a measured one from the Crystallography Open Database"}, "ground_state": {"method": "r²SCAN", "program": "our DFT code", "energy_above_hull_meV_per_atom": 0, "magnetic_order": "none"}, "notes_on_the_results": {"notes": ["The perfect crystal gains by a distortion that a defect or a carrier set off in another calculation, so it is probably unstable at 0 K, and these numbers are for the undistorted form.", "Charges from +2 to −2 were calculated, in a supercell of 80 atoms whose images lie 11.2 Å apart. There, at one mean-value k-point, away from Γ, VASP relaxed 14 defect structures with PBEsol, and then, with r²SCAN, the best at each charge that the defect held. A relaxation stops, often at its first step in the second functional, once it is predicted to gain under 4 meV more in the first or 8 meV in the second, and that gain is counted. One that runs out of steps may have up to 50 meV left. The size correction (after Kumagai and Oba) uses a static permittivity of 25 to 32 by axis. Of three sites it is on the one that is lowest at a charge of +2, by 0.02 and 0.03 eV in PBEsol. Its other charges were started only there, and on another site its levels may differ.", "Aligned by the mean electrostatic potential, HSE06's valence-band top lies 0.88 eV below r²SCAN's, and its conduction-band bottom 0.37 eV above r²SCAN's, whose gap is 3.32 eV with the supercell's settings. These values leave out spin–orbit coupling, which narrows the ground state's gap by 0.10 eV. Unless it is said below, a deep level stays put while those edges move, so its depth changes by that edge's shift.", "The level (+2/0) takes more than one electron at once, but there the charge +1 lies 0.01 eV higher, so near that a negative U isn't shown.", "At a charge of +2, its nearest W (at first 1.92 Å away) moves about 0.2 Å outwards, and its nearest Zn (at first 2.09 Å away) moves about 0.15 Å outwards. At a charge of 0, its nearest W (at first 1.92 Å away) moves by under 0.05 Å on average, and its nearest Zn (at first 2.09 Å away) moves about 0.75 Å inwards. At a charge of −1, with one unpaired electron and 76% of the atoms' spin on one W, its nearest W (at first 1.92 Å away) moves about 0.1 Å inwards, and its nearest Zn (at first 2.09 Å away) moves about 0.8 Å inwards.", "Where a closed shell's last filled and first empty orbitals lay close in energy and were at least partly localised, our DFT code relaxed it in r²SCAN both without spin and as a triplet. For the charge of −2, where they lay 0.07 eV apart, the triplet puts an electron into the conduction band, and so isn't counted as a state of the defect; its total energy is 0.32 eV lower than the closed shell's. With the true, wider gap the defect might hold such a triplet, so the spin at −2 is unsure in r²SCAN. No state with opposed spins and no net moment was sought.", "For the charge of −2 the higher spin is passed over only for how its spread carriers are counted. With the true, wider gap the defect might hold them otherwise than in r²SCAN, and that spin might then be the lower. So the energy at a charge of −2 turns on that, and isn't settled. That leaves the list of stable charges unsettled.", "At a charge of 0 the defect can capture a hole from the valence-band top, which frees 3.55 eV. The atoms then move, by 6.4 amu^½ Å in mass-weighted distance, and give 1.52 eV to phonons, so the emission peaks at 2.03 eV. Of that relaxation, 0.39 eV is the correction for the cell's size, mostly for the ions' polarisation beyond it. The motion and its forces are only those within the cell. By the forces that set off that motion, the phonons' mean energy is 40 meV, and so the Huang–Rhys factor is 38. That makes the band 0.58 eV wide at half its height in the cold, and 0.72 eV at 300 K. The two states' parabolas cross 0.67 eV up, which is the classical barrier to capture without light. Any error in HSE06's gap passes into these energies. This capture is at the level (+1/0), 3.55 eV above the valence-band top and 1.03 eV below the conduction-band bottom. That isn't among the levels above, since the state at a charge of +1 seems to miss being stable by 0.01 eV (which isn't settled) where it comes nearest. In that state, with one unpaired electron and 31% of the atoms' spin on one W, its nearest W (at first 1.92 Å away) moves about 0.05 Å outwards, and its nearest Zn (at first 2.09 Å away) moves by under 0.05 Å on average. Stiff modes rule the phonons' mean energy, so the Huang–Rhys factor is a lower bound. The hole is taken from its band's edge, though by this method it first traps itself in this crystal, by 0.48 eV, which would lower the zero-phonon line by as much. In our tests in GaN, this method's emission peaks were 0.15 to 0.9 eV too low.", "These numbers aren't settled, and are only for information. The charges that came out stable are +2, 0 and −1. With the Fermi level at the valence-band top, the formation energy came out at 11.01 eV at a charge of −2.", "O₂ is taken as no richer than at 1000 K and 1 bar, and all else is at 0 K. With the Fermi level less than 2.40 eV above the valence-band top its energy is below zero, so it would form until it had pushed the Fermi level back.", "By this method, the last electron at a charge of −1 is bound hardly more deeply, if at all, than one that traps itself in the perfect crystal, which gains 0.57 eV with its self-interaction avoided. So it may belong or pass to the host, and that charge may not be stable. In such a compound of W, HSE06's gap may be too wide as well as too narrow, and the levels' depths err with it. The edges' error also passes into the formation energies of charged states, and of those with a shallow or localised carrier."]}, "run_times": {"this_property": ["Our DFT code, r²SCAN single point (20 atoms, 36 k-points): 8 s on 4 vCPUs (AMD EPYC 9R45).", "Our DFT code, HSE06 single point with band energies (20 atoms, 24 k-points, bands at 6 k-points): 1.9 min on 16 vCPUs (AMD EPYC).", "Our DFT code, r²SCAN single point with band energies (20 atoms, 80 k-points, bands at 4 k-points): 14 s on 4 vCPUs (AMD EPYC).", "Our DFT code, r²SCAN DFPT Γ-point phonons, permittivity and Born charges with their ground state (20 atoms, 36 k-points, further k-points of its own for the field's response): 29 s on 16 vCPUs (AMD EPYC).", "pydefect, finite-size charge corrections, 18 runs: 2 to 3 s each on 4 vCPUs (AMD EPYC), summing to 50 s.", "Our DFT code, r²SCAN relaxation of a supercell's atoms, to compare its spins, 2 runs (79 atoms, 1 k-point): 60 s (4 steps) and 12 min (spin-polarised, 5 steps) on 4 vCPUs (Intel Xeon).", "Its runs, timed or not, include those on the perfect crystal, and any on an element, but not those behind its hull of competing phases."]}}